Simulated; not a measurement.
{"formula": "Pd13Al5", "space_group": "C2/m", "property": "electric field gradients and quadrupole couplings", "method": {"name": "r²SCAN", "program": "our DFT code", "known_error": "In our tests on 74 crystals, 83 quadrupole couplings of various elements lay typically 10% from the measured ones, and within 25% four times in five, though small ones can be far off."}, "notes": ["The gradients are for atoms at rest. Vzz is the tensor's principal value of largest size. A coupling is the size of eQVzz/h, for the isotope's tabulated quadrupole moment Q (Stone, IAEA, INDC(NDS)-0833, 2021). A site's number counts its element's sites in the structure's order."], "caution": "Some of these results are doubtful; see the notes after them.", "values": {"sites": {"Pd1": {"Vzz_1e21_V_per_m2": -6.29, "asymmetry": 0.49, "isotope": "105Pd", "quadrupole_coupling_size_MHz": 100, "highest_NQR_line_MHz": 28.9}, "Pd2": {"Vzz_1e21_V_per_m2": 4.57, "asymmetry": 0.22, "isotope": "105Pd", "quadrupole_coupling_size_MHz": 73.0, "highest_NQR_line_MHz": 21.7}, "Pd3": {"Vzz_1e21_V_per_m2": -4.97, "asymmetry": 0.99, "isotope": "105Pd", "quadrupole_coupling_size_MHz": 79.4, "highest_NQR_line_MHz": 21.0}, "Pd4": {"Vzz_1e21_V_per_m2": 1.89, "asymmetry": 0.83, "isotope": "105Pd", "quadrupole_coupling_size_MHz": 30.2, "highest_NQR_line_MHz": 8.21}, "Pd5": {"Vzz_1e21_V_per_m2": -3.15, "asymmetry": 0.52, "isotope": "105Pd", "quadrupole_coupling_size_MHz": 50.3, "highest_NQR_line_MHz": 14.4}, "Pd6": {"Vzz_1e21_V_per_m2": -5.05, "asymmetry": 0.09, "isotope": "105Pd", "quadrupole_coupling_size_MHz": 80.6, "highest_NQR_line_MHz": 24.1}, "Pd7": {"Vzz_1e21_V_per_m2": -5.34, "asymmetry": 0.96, "isotope": "105Pd", "quadrupole_coupling_size_MHz": 85.2, "highest_NQR_line_MHz": 22.7}, "Al1": {"Vzz_1e21_V_per_m2": 1.76, "asymmetry": 0.34, "Vzz_axis": "at 85° to its shortest bond (to Pd)", "isotope": "27Al", "quadrupole_coupling_size_MHz": 6.24, "highest_NQR_line_MHz": 1.83}, "Al2": {"Vzz_1e21_V_per_m2": 1.89, "asymmetry": 0.29, "Vzz_axis": "at 88° to its shortest bond (to Pd)", "isotope": "27Al", "quadrupole_coupling_size_MHz": 6.72, "highest_NQR_line_MHz": 1.98}, "Al3": {"Vzz_1e21_V_per_m2": 1.07, "asymmetry": 0.92, "Vzz_axis": "at 74° to its shortest bond (to Pd)", "isotope": "27Al", "quadrupole_coupling_size_MHz": 3.79, "highest_NQR_line_MHz": 1.02}}}, "structure": {"cell": {"a": 24.3, "b": 4.03, "c": 5.435, "beta": 102.12}, "sites": [["Pd", "2a", 0, 0, 0], ["Pd", "4i", 0.113, 0, 0.6212], ["Pd", "4i", 0.2131, 0, 0.092], ["Pd", "4i", 0.2242, 0, 0.6089], ["Pd", "4i", 0.3402, 0, 0.6762], ["Pd", "4i", 0.4304, 0, 0.13], ["Pd", "4i", 0.4545, 0, 0.653], ["Al", "2c", 0, 0, 0.5], ["Al", "4i", 0.1062, 0, 0.1372], ["Al", "4i", 0.3242, 0, 0.1863]], "relaxed_in": "r²SCAN", "starting_structure": "a guess, made by putting other elements into another crystal's structure, and relaxing or resizing it with learned potentials"}, "ground_state": {"method": "r²SCAN", "program": "our DFT code", "energy_above_hull_meV_per_atom": 0, "magnetic_order": "none"}, "notes_on_the_results": {"notes": ["By Löwdin's projections, Al1's p orbital along the axis of Vzz holds 0.66 electrons, and the two across it 0.70 each on average; Al2's p orbital along the axis of Vzz holds 0.64 electrons, and the two across it 0.72 each on average; Al3's p orbital along the axis of Vzz holds 0.67 electrons, and the two across it 0.72 each on average. These counts move charge from anions to cations, so they compare only between sites with like neighbours, and to about 0.03 electron. In our tests an imbalance of under 0.2 electron followed the gradient poorly.", "The gradient at Pd1, Pd2, Pd3, Pd4, Pd5, Pd6 and Pd7 is what is left of large parts that cancel. In our repeats of gradients over 0.3 × 10²¹ V/m² that passed our other checks, our DFT code's and VASP's sizes differed by over a quarter at 3 of 36 sites of Pd and 12 of 55 of Pt.", "At Pd1, Pd2, Pd3, Pd4, Pd5, Pd6 and Pd7, a coarser mesh of k-points may change the gradient by up to a quarter, or by 0.04 × 10²¹ V/m² where it is small.", "Where the asymmetry is near 1, Vzz's sign and axis say little."]}, "run_times": {"this_property": ["Our DFT code, r²SCAN single point with electric field gradients, 2 runs (18 atoms): 12 s (405 k-points) and 28 s (720 k-points) on 16 vCPUs (AMD EPYC).", "Our DFT code, r²SCAN single point (18 atoms, 405 k-points): 27 s on 16 vCPUs (AMD EPYC).", "Together these used 18 vCPU-minutes."]}}